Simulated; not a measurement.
{"formula": "SnB2O3F2", "space_group": "P31m", "property": "surface energy and band edges", "of": {"face": "(1 0 -1 3)", "terminations": ["Sn, with O at 0.41 Å beneath it as cut", "BO, with F at 0.18 Å beneath it as cut"]}, "method": {"name": "r²SCAN on a slab", "program": "dft"}, "notes": ["The cut breaks 3.5 B–F (1.41 Å), 1.8 B–O (1.47 Å) and 1.8 Sn–O (2.27 Å) bonds per nm², for the two new faces together.", "The slab's two sides differ, so its energy and stress are their means, and any pair of numbers is in the order of the terminations.", "The slab is bare and stoichiometric. A learned potential (PET-OMat) chose its cut.", "The values leave out spin–orbit coupling.", "The remaining notes are on the crystal's structure and ground state.", "The gap in r²SCAN is typically 20 to 30% too narrow, by our tests."], "caution": "Some of these results are doubtful; see the notes after them.", "structure": {"cell": {"a": 4.509, "c": 4.78}, "sites": [["Sn", "1a", 0, 0, 0], ["B", "2b", "1/3", "2/3", 0.3987], ["O", "3c", 0.3941, 0, 0.2948], ["F", "2b", "1/3", "2/3", 0.6945]], "relaxed_in": "r²SCAN", "starting_structure": "a calculated one from the Open Quantum Materials Database", "slab": {"atoms": 88, "thickness_A": 16.2, "surface_cell": {"a": 4.51, "b": 12.85, "gamma": 79.9}}}, "values": {"mean_surface_energy_J_per_m2": null, "ionisation_energy_eV": null, "electron_affinity_eV": null}, "ground_state": {"method": "r²SCAN", "program": "dft", "energy_above_hull_meV_per_atom": 0, "magnetic_order": "none"}, "notes_on_the_results": {"notes": ["As cut, the slab has an electric field inside, from a polar cut or from charge that passes between its sides, and it wasn't relaxed. Another termination of this face needn't have one. Such a field tilts a slab's levels, and makes its energy depend on its thickness. So its figures are unreliable, and none is given as a value."], "on_the_method": {"known_error": "None applies, since it gives no value."}}, "run_times": {"this_property": ["The learned potential PET-OMat, first guess at the structure, which DFT may not use (8 atoms): 9 s on 4 vCPUs (AMD EPYC).", "The learned potential PET-OMat, screening and relaxations of candidate slabs, 5 runs (at most 128 atoms): from 72 s (1 face) to 6.2 min (13 faces) on 16 vCPUs, summing to 20 min.", "r²SCAN relaxation in a fixed cell, 2 runs (8 k-points, cell with vacuum): 42 s (48 atoms, 8 steps) and 69 s (80 atoms, 10 steps) on 16 vCPUs (AMD EPYC).", "r²SCAN single point, 13 runs: from 20 s (8 atoms, 2,592 k-points) to 8.8 min (144 atoms, 42 k-points, cell with vacuum) on 16 vCPUs (AMD EPYC), summing to 24 min.", "r²SCAN single point, 7 runs: from 9 s (8 atoms, 192 k-points) to 41 s (48 atoms, 6 k-points, cell with vacuum) on 4 vCPUs (AMD EPYC), summing to 2.5 min.", "r²SCAN single point with band energies (80 atoms, 15 k-points, bands at 22 k-points, cell with vacuum): 87 s on 16 vCPUs (AMD EPYC).", "r²SCAN single point with band energies, 2 runs (8 atoms, bands at 1 k-point): 8 s (4×4×4 k-mesh) and 8 s (96 k-points) on 4 vCPUs (AMD EPYC).", "HSE06 single point with band energies (8 atoms, 4×4×4 k-mesh, bands at 1 k-point): 14 s on 16 vCPUs (AMD EPYC).", "HSE06 single point (48 atoms, 6 k-points, cell with vacuum): 9.0 min on 16 vCPUs (AMD EPYC).", "Together these used 15 vCPU-hours.", "These runs were for 6 cuts of its faces together."]}}